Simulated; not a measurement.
{"material": "amorphous SiO₂/largely crystalline HfO₂ with an oxide layer of 75% Sc and 25% Ta", "family": "dipole layers between amorphous silica and largely crystalline hafnia", "design": {"dopant": "Ta", "codopant": "Sc", "share": 75}, "added_cations_1e14_per_cm2": {"Sc": 5.44, "Ta": 1.81}, "method": "Learned potentials made this structure. NEP89 quenched the two films, and PET-MAD relaxed them, and then, with every mass set to 25 u, melted the middle of the stack at 5000 K, held it at 3200 K for 4.5 ps, cooled it to 1400 K in 9 ps and then to 100 K, and relaxed it. r²SCAN at 500 eV (PAW, Γ point, dipole correction) then relaxed it for up to 12 steps, towards 0.12 eV/Å. Atoms tagged 0 stayed where the potentials put them, and those tagged 2 moved as one body. The undoped stacks' and crystalline oxides' values were calculated beforehand in the DFT code, with the same PAW files. A threshold shift is the vacuum step of a blank, which is the same stack with a layer of HfO₂, less this stack's.", "check_against_measurements": "This method missed its check: for six elements, differences between mean shifts were 0.32 V off, where 0.25 was allowed and predicting no change gives 0.44. That supports a large change's direction, and not its size. The other quantities are unchecked. Measured with Sc alone, in other stacks: −0.05 V for a whole film of its oxide, with fixed charge taken out (Adachi et al., ECS Transactions 11(4), 157, 2007).", "limits": "There is no silicon channel, gate metal or fixed charge, and the layer was put at the interface by hand. The potentials have no explicit long-range electrostatics. PET-MAD's energies favour large dipoles more than r²SCAN's do, so it probably exaggerates differences between layers. The slab's free faces can set its gap. The melt's height is fixed by an assumed volume for each oxide, which the added thickness mostly repeats.", "note": "This is one small glass. Its step scatters from glass to glass by 0.6 to 1.2 V, depending on the layer, so only the mean of many is a prediction. A state's shares are as the DFT code divides it among the atoms, and another division would give other shares.", "zero_of_the_shifts": "The blank only adds HfO₂ to HfO₂, which should shift nothing, yet its vacuum step lies 0.26 ± 0.05 V from that of the stack with no layer, for an unknown cause. So the zero of these shifts is unsure by about that much, and those from the blank were mostly more negative than the measured ones. This layer's mean shift is negative from the blank and positive from the stack with no layer, so the calculation doesn't show which way it moves a threshold.", "threshold_shift_of_all_cells_V": {"mean": -0.131, "standard_error": 0.081, "cells": 126, "mean_from_the_stack_with_no_layer": 0.129}, "r2SCAN": {"vacuum_step_hafnia_less_silica_eV": -1.239, "slab_gap_eV": 4.132, "highest_filled_state_shares": {"Si": 0.01, "O": 0.94, "Hf": 0.03, "Sc": 0.01, "Ta": 0.0}, "lowest_empty_state_shares": {"Si": 0.0, "O": 0.37, "Hf": 0.52, "Sc": 0.09, "Ta": 0.02}, "threshold_shift_V": -0.165, "largest_force_left_eV_per_angstrom": 0.094, "dopants": {"Sc": {"effective_coordination_number": 4.49, "oxygen_bond_angstrom": 2.046, "share_of_its_oxygens_on_Si": 0.22, "share_of_its_oxygens_on_Hf": 0.7}, "Ta": {"effective_coordination_number": 5.13, "oxygen_bond_angstrom": 1.957, "share_of_its_oxygens_on_Si": 0.09, "share_of_its_oxygens_on_Hf": 0.82}}, "Si_O_Si_bridges": 45, "oxygens_on_one_Si": 6, "O_O_bonds": 0}, "structure_from_the_learned_potentials": {"cell_angstrom": [10.5, 10.5, 29.0], "elements": "Si O Si O O Si Si O Si O O O O Si O Si O O O O Si O Si O O Si Si Si O O O O Si O O Si O O O Si O O O Si O Si O O O O O O O Si Si O O O O O O O Si Si Si O Si O O Si O O O Hf O O O Hf Hf O Hf O O O O O O O O O O Hf O O O Hf O O O Hf O O O O O Hf O O O Hf O Hf O Hf Hf O Hf O O O O O Hf Hf O Hf Hf O O O Hf O Hf Hf O O Hf O O O Hf O Hf Hf O O O Sc O O O Sc Ta Sc O O Ta O Sc O O Sc O O Sc O", "tags": "0000110001101111111110100001111010101101010011010100110011100000000011001221112122121221222111111121221122212212212212111222111122122112212221111111111111111111111111", "positions_angstrom": [[4.75, 7.036, 8.673], [2.42, 5.132, 5.927], [0.911, 1.338, 6.192], [9.968, 1.146, 5.423], [6.648, 7.28, 15.824], [7.446, 5.718, 9.419], [4.015, 5.354, 6.305], [6.361, 6.863, 8.883], [9.177, 10.267, 5.856], [10.14, 8.287, 9.636], [6.154, 10.394, 12.474], [8.077, 5.046, 8.025], [4.115, 7.345, 10.129], [3.684, 2.422, 10.322], [6.918, 4.755, 10.68], [0.893, 8.791, 12.566], [3.453, 4.031, 9.977], [7.993, 8.715, 11.346], [4.248, 1.385, 9.175], [2.13, 8.811, 9.44], [2.003, 4.694, 9.418], [4.184, 5.686, 7.914], [3.197, 8.606, 10.648], [8.884, 2.545, 8.138], [4.571, 6.675, 5.516], [6.017, 2.934, 6.28], [1.333, 4.062, 6.52], [5.318, 0.486, 11.224], [2.349, 8.272, 12.008], [7.084, 6.042, 13.176], [2.239, 2.008, 10.937], [9.097, 10.41, 7.496], [7.645, 9.78, 12.526], [2.568, 8.235, 5.536], [1.589, 3.821, 13.019], [8.727, 3.839, 7.164], [0.577, 10.135, 11.711], [6.501, 0.686, 10.052], [7.56, 3.459, 6.075], [9.233, 7.774, 10.86], [10.188, 4.301, 6.527], [4.722, 1.976, 11.539], [1.618, 2.688, 5.686], [0.97, 7.788, 8.888], [1.567, 6.269, 9.14], [9.974, 0.779, 11.494], [4.386, 8.223, 7.612], [8.682, 0.492, 12.419], [6.209, 0.022, 7.532], [9.619, 0.79, 9.922], [0.701, 8.116, 7.354], [10.209, 9.089, 5.335], [10.419, 2.23, 11.986], [1.243, 3.097, 11.638], [6.171, 10.5, 5.902], [0.667, 1.459, 7.792], [8.636, 6.446, 10.221], [6.98, 3.423, 13.182], [4.196, 9.85, 10.914], [5.818, 1.536, 5.44], [7.659, 10.104, 5.326], [1.819, 3.884, 8.042], [4.148, 8.184, 5.99], [5.887, 1.155, 8.641], [1.2, 8.951, 6.05], [4.926, 4.071, 5.887], [9.696, 1.158, 8.382], [5.078, 9.391, 5.4], [0.743, 9.118, 14.111], [7.513, 4.746, 12.259], [1.77, 10.483, 6.062], [5.759, 2.565, 7.85], [1.59, 7.493, 16.172], [4.311, 2.453, 23.25], [0.31, 9.457, 21.662], [6.74, 4.271, 20.045], [7.571, 4.488, 16.19], [5.339, 9.471, 19.521], [6.977, 7.703, 22.147], [9.395, 7.928, 16.429], [4.313, 5.952, 23.249], [3.168, 0.704, 23.672], [6.721, 0.572, 19.774], [5.61, 7.701, 23.619], [1.413, 6.004, 18.069], [0.313, 5.955, 21.661], [5.561, 9.456, 21.663], [5.306, 3.694, 15.445], [0.358, 4.203, 23.616], [8.087, 2.453, 21.858], [8.089, 5.953, 21.856], [5.682, 5.574, 16.287], [6.716, 7.83, 19.783], [9.39, 7.986, 19.293], [1.359, 4.194, 20.071], [5.191, 5.861, 19.576], [1.358, 2.21, 18.02], [1.432, 0.693, 20.059], [8.417, 4.203, 23.669], [0.197, 5.822, 19.616], [5.558, 2.454, 21.663], [3.169, 7.704, 23.671], [9.237, 2.865, 14.834], [4.254, 4.165, 19.478], [0.308, 2.452, 21.659], [9.562, 2.452, 23.246], [3.166, 4.204, 23.674], [4.098, 7.57, 19.755], [5.608, 4.202, 23.619], [9.565, 9.452, 23.25], [7.099, 9.534, 17.57], [9.562, 5.952, 23.247], [0.361, 0.704, 23.619], [7.998, 4.2, 18.422], [1.726, 4.203, 22.146], [2.839, 9.454, 21.859], [0.32, 2.237, 16.281], [5.561, 5.953, 21.662], [9.397, 4.208, 19.854], [1.438, 7.717, 19.981], [9.336, 5.825, 17.863], [8.419, 0.705, 23.674], [4.313, 9.453, 23.248], [6.976, 0.703, 22.148], [4.228, 6.277, 17.439], [0.194, 9.5, 19.607], [7.934, 7.651, 17.995], [1.994, 1.469, 15.603], [2.836, 2.454, 21.861], [2.84, 5.952, 21.859], [5.212, 2.407, 19.447], [5.609, 0.705, 23.621], [1.725, 0.702, 22.144], [2.75, 7.69, 18.185], [9.319, 2.69, 17.833], [8.088, 9.454, 21.866], [1.728, 7.703, 22.145], [4.18, 1.928, 17.671], [8.419, 7.7, 23.673], [0.36, 7.704, 23.618], [6.975, 4.203, 22.145], [7.215, 1.282, 15.798], [8.054, 0.911, 17.97], [0.177, 2.503, 19.569], [1.385, 9.437, 17.951], [0.908, 4.217, 10.5], [6.812, 2.544, 18.14], [2.786, 0.638, 18.394], [9.102, 4.638, 12.337], [0.65, 4.353, 15.943], [9.882, 6.142, 14.647], [10.338, 4.326, 13.8], [0.246, 6.176, 16.403], [0.398, 9.309, 16.004], [10.213, 7.671, 12.168], [3.997, 9.371, 17.97], [7.314, 3.007, 15.001], [6.692, 5.873, 18.079], [3.959, 1.946, 15.707], [9.437, 0.614, 19.413], [7.68, 9.11, 14.013], [6.373, 9.866, 15.543], [4.159, 0.672, 19.896], [4.79, 0.266, 15.219], [8.142, 7.154, 14.41], [9.775, 0.442, 16.593]]}, "structure_after_r2SCAN": {"cell_angstrom": [10.5, 10.5, 29.0], "elements": "Si O Si O O Si Si O Si O O O O Si O Si O O O O Si O Si O O Si Si Si O O O O Si O O Si O O O Si O O O Si O Si O O O O O O O Si Si O O O O O O O Si Si Si O Si O O Si O O O Hf O O O Hf Hf O Hf O O O O O O O O O O Hf O O O Hf O O O Hf O O O O O Hf O O O Hf O Hf O Hf Hf O Hf O O O O O Hf Hf O Hf Hf O O O Hf O Hf Hf O O Hf O O O Hf O Hf Hf O O O Sc O O O Sc Ta Sc O O Ta O Sc O O Sc O O Sc O", "tags": "0000110001101111111110100001111010101101010011010100110011100000000011001221112122121221222111111121221122212212212212111222111122122112212221111111111111111111111111", "positions_angstrom": [[4.75, 7.036, 8.673], [2.42, 5.132, 5.927], [0.911, 1.338, 6.192], [9.968, 1.146, 5.423], [6.614, 7.034, 15.698], [7.408, 5.68, 9.402], [4.015, 5.354, 6.305], [6.361, 6.863, 8.883], [9.177, 10.267, 5.856], [10.105, 8.246, 9.593], [6.159, 10.377, 12.46], [8.077, 5.046, 8.025], [4.109, 7.332, 10.124], [3.665, 2.388, 10.284], [6.831, 4.665, 10.582], [0.867, 8.717, 12.49], [3.422, 4.007, 9.992], [7.94, 8.691, 11.231], [4.246, 1.365, 9.14], [2.123, 8.818, 9.428], [1.98, 4.683, 9.42], [4.184, 5.686, 7.914], [3.187, 8.586, 10.632], [8.884, 2.545, 8.138], [4.571, 6.675, 5.516], [6.017, 2.934, 6.28], [1.333, 4.062, 6.52], [5.305, 0.466, 11.22], [2.325, 8.193, 11.961], [6.956, 5.792, 13.135], [2.211, 1.934, 10.84], [9.097, 10.41, 7.496], [7.624, 9.692, 12.472], [2.568, 8.235, 5.536], [1.6, 3.766, 12.933], [8.727, 3.839, 7.164], [0.584, 10.071, 11.64], [6.489, 0.687, 10.055], [7.56, 3.459, 6.075], [9.186, 7.733, 10.8], [10.188, 4.301, 6.527], [4.676, 1.944, 11.522], [1.618, 2.688, 5.686], [0.97, 7.788, 8.888], [1.56, 6.265, 9.165], [9.97, 0.712, 11.484], [4.386, 8.223, 7.612], [8.707, 0.372, 12.428], [6.209, 0.022, 7.532], [9.601, 0.791, 9.922], [0.701, 8.116, 7.354], [10.209, 9.089, 5.335], [10.445, 2.152, 12.003], [1.252, 3.028, 11.567], [6.171, 10.5, 5.902], [0.667, 1.459, 7.792], [8.592, 6.376, 10.239], [6.892, 3.17, 12.99], [4.18, 9.829, 10.916], [5.818, 1.536, 5.44], [7.659, 10.104, 5.326], [1.819, 3.884, 8.042], [4.148, 8.184, 5.99], [5.887, 1.155, 8.641], [1.2, 8.951, 6.05], [4.926, 4.071, 5.887], [9.696, 1.158, 8.382], [5.078, 9.391, 5.4], [0.737, 9.03, 14.026], [7.41, 4.547, 12.161], [1.77, 10.483, 6.062], [5.759, 2.565, 7.85], [1.47, 7.195, 15.966], [4.234, 2.115, 23.023], [0.234, 9.119, 21.435], [6.659, 3.951, 19.822], [7.498, 4.19, 15.97], [5.269, 9.148, 19.291], [6.9, 7.365, 21.92], [9.278, 7.602, 16.175], [4.236, 5.614, 23.022], [3.091, 0.366, 23.445], [6.65, 0.256, 19.575], [5.533, 7.364, 23.392], [1.349, 5.671, 17.839], [0.236, 5.617, 21.434], [5.484, 9.118, 21.436], [5.239, 3.377, 15.238], [0.281, 3.865, 23.389], [8.01, 2.115, 21.631], [8.012, 5.616, 21.629], [5.62, 5.291, 16.023], [6.631, 7.471, 19.558], [9.282, 7.768, 18.985], [1.292, 3.854, 19.835], [5.112, 5.523, 19.355], [1.262, 1.849, 17.795], [1.371, 0.367, 19.842], [8.34, 3.866, 23.442], [0.154, 5.462, 19.394], [5.481, 2.117, 21.436], [3.092, 7.366, 23.444], [9.124, 2.542, 14.644], [4.169, 3.838, 19.262], [0.231, 2.114, 21.432], [9.486, 2.114, 23.019], [3.09, 3.866, 23.447], [4.014, 7.234, 19.514], [5.532, 3.864, 23.392], [9.488, 9.114, 23.023], [6.963, 9.236, 17.385], [9.485, 5.614, 23.02], [0.284, 0.366, 23.392], [7.918, 3.881, 18.203], [1.649, 3.866, 21.919], [2.762, 9.116, 21.632], [0.214, 1.929, 16.067], [5.484, 5.615, 21.435], [9.321, 3.879, 19.637], [1.346, 7.379, 19.752], [9.249, 5.529, 17.672], [8.342, 0.367, 23.447], [4.236, 9.116, 23.021], [6.899, 0.366, 21.921], [4.149, 5.98, 17.156], [0.118, 9.18, 19.397], [7.791, 7.337, 17.758], [1.886, 1.254, 15.329], [2.759, 2.116, 21.634], [2.763, 5.614, 21.632], [5.133, 2.081, 19.222], [5.532, 0.367, 23.394], [1.648, 0.365, 21.917], [2.679, 7.359, 17.95], [9.229, 2.374, 17.627], [8.011, 9.116, 21.638], [1.651, 7.366, 21.918], [4.083, 1.619, 17.462], [8.342, 7.363, 23.446], [0.283, 7.367, 23.39], [6.898, 3.866, 21.918], [7.079, 0.96, 15.585], [7.972, 0.59, 17.767], [0.09, 2.16, 19.344], [1.323, 9.129, 17.746], [0.862, 4.146, 10.448], [6.731, 2.224, 17.92], [2.713, 0.306, 18.183], [8.995, 4.437, 12.199], [0.506, 4.045, 15.759], [9.808, 5.85, 14.437], [10.239, 4.025, 13.64], [0.13, 5.881, 16.204], [0.291, 9.012, 15.882], [10.153, 7.631, 12.113], [3.934, 9.044, 17.738], [7.204, 2.697, 14.801], [6.582, 5.526, 17.841], [3.848, 1.677, 15.488], [9.37, 0.306, 19.205], [7.614, 8.897, 13.886], [6.196, 9.575, 15.371], [4.094, 0.332, 19.673], [4.604, -0.044, 15.03], [8.115, 6.94, 14.274], [9.662, 0.127, 16.416]]}, "run_times": ["melt and quench of 2 cells with the learned potential PET-MAD, 64 runs (166 atoms): 2,144 to 5,477 s each on 4 vCPUs (AMD EPYC, Intel Xeon).", "r²SCAN relaxation, 127 runs (166 atoms): 121 to 1,001 s each on 16 vCPUs (AMD EPYC, Intel Xeon).", "HSE06 single point, 4 runs (166 atoms): 422 to 528 s each on 16 vCPUs (AMD EPYC)."]}